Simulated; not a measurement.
{"formula": "In3AlAs4", "space_group": "P-43m", "property": "a dopant's or impurity's charge states, levels and formation energy", "of": {"defect": "Y on In's site"}, "series": ["Guests on In's site in In3AlAs4 (P-43m)", "Y on In's site in different crystals"], "results": {"r²SCAN+rVV10": {"method": {"name": "r²SCAN+rVV10 supercell at one k-point, searched from several starting structures in PBEsol, corrected for its size, and set against HSE06's band edges, with the energies of the states that are stable or nearly so from a larger supercell of 96 atoms at four k-points", "program": "VASP 6.6.1 for the supercells and the alignment of the band edges, and our DFT code for the host's permittivities, gap in HSE06 and competing phases, with our own scripts for the search, the relaxations and the size correction", "known_error": "As it's run here, against 16 measured levels of s and p elements on a site (12 in Si or Ge), this method was 0.09 eV off on average, or 7% of the gap (34% at worst), where guessing mid-gap is 31% off. That passed our mark. It gave no value for 2 more. The tests of the method as it's run here weren't blind: the calculation, and our rules for which values count, were refined after results on those cases had been seen, though nothing was fitted to them. Formation energies were checked only for 8 interstitial 3d metals in Si, and were 0.43 eV (16%) from measured ones on average, and mostly too low.", "formation_energies": "They are VASP's, all lowered by 0.01 eV, which is our DFT code's difference from it on single points at a charge of 0, each with its own elements. That is because VASP's PAW files here are lighter."}, "values": {"host_band_gap_in_HSE06_eV": 1.04, "stable_charges": [0], "transition_levels": [], "formation_energy_with_fermi_level_at_valence_band_top_eV": {"0": 1.76}, "formation_energy_with_fermi_level_in_mid_gap_eV": 1.76, "growth_for_these_energies": {"favours_the_defect": "most", "chemical_potentials_from_elements_at_0_K_eV": {"Y": -2.95, "In": 0.0}, "in_equilibrium_with": ["the phases into which the crystal would decompose, in its place", "solid InAs from the Materials Project", "solid YAs from the Materials Project"]}}, "bader_charges": {"method": "Bader's partition of r²SCAN+rVV10's density in our DFT code, on VASP's structures and spins, in units of e. They are usually much smaller than formal charges.", "by_the_cell's_charge": {"0": {"guest": 1.82, "atom_that_it_replaces": 0.84, "nearest_neighbours": [{"element": "As", "count": 4, "mean_charge": -1.41, "in_the_perfect_crystal": -1.15}]}}}, "second_code": {"method": "Our DFT code repeated the stable states in r²SCAN+rVV10 as single points on VASP's structures and spins, with its own PAW files and its own energies of the elements. It then searched each for a lower electronic state, with the spin free and the atoms held. The structures, the band edges, any change in a larger supercell and any hydrogen-like estimate are taken from the first calculation, so those aren't checked.", "formation_energy_from_the_elements_in_mid_gap": {"VASP_eV": -1.18, "dft_eV": -1.19, "difference_as_percent": -0.9}, "search_by_charge": {"0": "It found no state more than 0.05 eV lower."}}}, "HSE06": {"method": {"name": "HSE06 supercell at one k-point, with the atoms relaxed from where r²SCAN+rVV10 left them after a search in PBEsol, and corrected for its size, with r²SCAN+rVV10's changes of energy in a larger supercell of 96 atoms at four k-points", "program": "Our DFT code, after the semilocal runs in VASP 6.6.1, with our own scripts for the search, the relaxations and the size correction", "known_error": "As it's run here, against 18 measured levels of s and p elements on a site (13 in Si or Ge), this method was 0.08 eV off on average, or 9% of the gap (36% at worst), and mostly too high, where guessing mid-gap is 32% off. That passed our mark. The tests of the method as it's run here weren't blind: the calculation, and our rules for which values count, were refined after results on those cases had been seen, though nothing was fitted to them."}, "values": {"host_band_gap_eV": 1.04, "stable_charges": [0], "transition_levels": []}}, "DD-RSH-CAM": {"method": {"name": "DD-RSH-CAM supercell at one k-point, with the atoms relaxed from where r²SCAN+rVV10 left them after a search in PBEsol, and corrected for its size, with r²SCAN+rVV10's changes of energy in a larger supercell of 96 atoms at four k-points", "program": "Our DFT code, after the semilocal runs in VASP 6.6.1, with our own scripts for the search, the relaxations and the size correction", "known_error": "As it's run here, against 16 measured levels of s and p elements on a site (13 in Si or Ge), this method was 0.10 eV off on average, or 10% of the gap (42% at worst), and mostly too high, where guessing mid-gap is 31% off. That passed our mark. It gave no value for 2 more. The tests of the method as it's run here weren't blind: the calculation, and our rules for which values count, were refined after results on those cases had been seen, though nothing was fitted to them."}, "values": {"host_band_gap_eV": 1.15, "stable_charges": [0], "transition_levels": []}}}, "agreement": "The functionals r²SCAN+rVV10, HSE06 and DD-RSH-CAM agree that this defect stays neutral, with no donor or acceptor level. These results aren't independent: the hybrids start from r²SCAN+rVV10's structures and spins, or from each other's, and try no other charge, and r²SCAN+rVV10 takes HSE06's band edges.", "formation_energy_from_the_elements_in_mid_gap": {"about": "The guest comes from its element at 0 K, and any atom that it replaces returns to its own, so no compound limits their chemical potentials. The Fermi level is in the middle of HSE06's gap, and each method has its own lowest charge there. The elements have r²SCAN's structures and magnetic orders in each method, but for weak moments and moves worth under 0.05 eV, and any change that r²SCAN found in a larger supercell is added in each. Unless it's noted otherwise, the r²SCAN and rev-vdW-DF2 values are VASP's, shifted by our DFT code's difference from it on single points in r²SCAN. The HSE06 value comes from the same code and supercells as its levels, with no dispersion forces. The rev-vdW-DF2 value comes from single points in VASP on r²SCAN's structures and spins, at each charge within 0.5 eV of the lowest in r²SCAN. HSE06's and rev-vdW-DF2's formation energies haven't been checked against measurements. HSE06's value rests on elemental Y, and a hybrid is poorly suited to a metal with partly filled d bands.", "r²SCAN+rVV10": {"program": "VASP, shifted towards our DFT code", "charge": 0, "energy_eV": -1.19}, "HSE06": {"program": "our DFT code", "charge": 0, "energy_eV": -1.18, "by_charge_with_fermi_level_at_valence_band_top_eV": {"0": -1.18}}, "rev-vdW-DF2": {"program": "VASP, shifted towards our DFT code", "charge": 0, "energy_eV": -1.0}, "agreement": {"on_the_sign": "they agree", "spread_eV": 0.19, "spread_as_percent_of_the_mean_size": 17}}, "explaining_quantities": {"about": "These are for the first supercell, and the charges that came out stable, except those whose energy is only an estimate. Each functional relaxes from the last one's structure, and stops once it's predicted to gain under 8 meV more (16 in r²SCAN, after its first step), so distances may be a few hundredths of an Å off its own minimum, or still the last one's. One k-point can split bonds that should be equal, by as much as 6% for a soft centre in a narrow gap, and so a splitting of that size doesn't show a real distortion. A guest's move off its site may be false too. Orbitals are Kohn–Sham ones at the supercell's one k-point, which misses the band edges, and count from that functional's own valence-band top with no correction for the cell's charge, so they aren't transition levels. The nearest atoms needn't all be bonded.", "host_band_edges_on_r²SCAN+rVV10's_structure_with_the_mean_potentials_aligned": {"r²SCAN+rVV10": {"valence_band_top_eV": 0.0, "conduction_band_bottom_eV": 0.74}, "HSE06": {"valence_band_top_eV": -0.17, "conduction_band_bottom_eV": 0.87}}, "host_static_permittivity_in_r²SCAN_principal_values": [13.6, 13.6, 13.6], "r²SCAN+rVV10": {"moments_and_shares": "within VASP's atomic spheres", "nearest_atoms_of_the_replaced_atom_Å": {"As": [2.62, 2.62, 2.62, 2.63]}, "by_charge": {"0": {"nearest_atoms_Å": {"As": [2.76, 2.75, 2.76, 2.76]}, "guest_off_its_site_Å": 0.03, "largest_move_of_a_host_atom_Å": 0.15, "the_cell's_moment_μB": 0, "highest_filled_orbital": {"eV": -0.46, "percent_on_the_guest": 6}, "lowest_empty_orbital": {"eV": 2.02, "percent_on_the_guest": 18}}}}, "HSE06": {"moments_and_shares": "Hirshfeld's and Voronoi's, in our DFT code", "nearest_atoms_of_the_replaced_atom_Å": {"As": [2.62, 2.62, 2.62, 2.63]}, "by_charge": {"0": {"nearest_atoms_Å": {"As": [2.74, 2.74, 2.74, 2.74]}, "guest_off_its_site_Å": 0.02, "largest_move_of_a_host_atom_Å": 0.13, "the_cell's_moment_μB": 0, "highest_filled_orbital": {"eV": -0.52, "percent_on_the_guest": 2}, "lowest_empty_orbital": {"eV": 2.38, "percent_on_the_guest": 9}}}}, "DD-RSH-CAM": {"moments_and_shares": "Hirshfeld's and Voronoi's, in our DFT code", "nearest_atoms_of_the_replaced_atom_Å": {"As": [2.62, 2.62, 2.62, 2.63]}, "by_charge": {"0": {"nearest_atoms_Å": {"As": [2.73, 2.73, 2.73, 2.73]}, "guest_off_its_site_Å": 0.02, "largest_move_of_a_host_atom_Å": 0.13, "the_cell's_moment_μB": 0, "highest_filled_orbital": {"eV": -0.51, "percent_on_the_guest": 2}, "lowest_empty_orbital": {"eV": 2.41, "percent_on_the_guest": 9}}}}}, "structure": {"host": {"relaxed_in": "r²SCAN+rVV10", "relaxed_by": "our DFT code", "cell": {"a": 5.973}, "sites": [["In", "3c", 0, 0.5, 0.5], ["Al", "1a", 0, 0, 0], ["As", "4e", 0.2392, 0.2392, 0.2392]], "starting_structure": "an ordered model of a disordered alloy, made by putting other elements into a structure from the Materials Project or the Crystallography Open Database and relaxing it with the learned potential PET-OMat"}, "defect_in_r²SCAN+rVV10": {"supercell_vectors_Å": [[-5.973, -5.973, 5.973], [-5.973, 5.973, 5.973], [-5.973, 0.0, -11.945]], "the_16_nearest_atoms_from_the_guest_by_charge_Å": {"0": [["As", -1.47, 1.62, -1.67], ["As", -1.46, -1.68, 1.62], ["As", 1.49, 1.63, 1.65], ["As", 1.46, -1.67, -1.64], ["In", -2.99, 2.99, -0.03], ["In", -2.99, -0.04, 2.99], ["In", 3.01, 2.99, 0.0], ["In", 3.0, -0.04, -3.01], ["In", 3.0, -0.02, 3.01], ["In", -2.99, -0.02, -3.04], ["In", -2.99, -3.05, -0.01], ["In", 3.0, -3.04, -0.02], ["Al", 0.02, 3.02, 3.03], ["Al", 0.0, 3.02, -3.05], ["Al", -0.01, -3.06, 3.03], ["Al", 0.02, -3.06, -3.05]]}}}, "notes": {"on all the methods": ["Charges from +2 to −2 were calculated, in a supercell of 48 atoms whose images lie 10.3 Å apart. There, at one mean-value k-point, away from Γ, VASP relaxed 24 defect structures with PBEsol, and then, with r²SCAN+rVV10, the best at each charge that the defect held. A relaxation stops, often at its first step in the second functional, once it is predicted to gain under 4 meV more in the first or 8 meV in the second (16 after its first step), and that gain is counted. One that runs out of steps may have up to 50 meV left. The size correction (after Kumagai and Oba) uses a static permittivity of 13.6. Of the structures in PBEsol, 4 began from random distortions, at a charge of 0. Where PBEsol left other forms near the best there, the lowest few were relaxed in r²SCAN+rVV10 too. Last, one in PBEsol began from the best structure of a nearby charge. That stage found no clearly lower state that is counted.", "An electron that might trap itself beside it wasn't sought.", "Only the nearest neighbours are listed, so longer bonds may be left out.", "Every value leaves out spin–orbit coupling, which in r²SCAN+rVV10 narrows the host's gap by 0.10 eV (14%).", "The host was relaxed with its symmetry kept. On a coarser k-mesh that both codes took, VASP's gap with the supercell's PAW files differs from our DFT code's in HSE06 by −0.013 eV (−1.3%), and in DD-RSH-CAM by −0.074 eV (−6.4%). The conduction-band bottom is set by our DFT code's gap, so depths below it from VASP's cells would change by as much against VASP's own.", "DD-RSH-CAM's share of exact exchange comes from the electronic permittivity in r²SCAN, and wasn't made self-consistent. Fitted to the screening in the random-phase approximation on r²SCAN's bands, its inverse range is 1.17 Å⁻¹.", "The search can still miss a lower structure. In 91 settled defects of a random sample, twelve further random starting structures at each charge that they held lowered the least energy at some Fermi level by over 0.1 eV in 11, in r²SCAN's first supercell. The median of those falls was 0.4 eV (17% of the gap), and the largest 1.9 eV. Counting unstable charges too, 27 of 424 states fell by over 0.1 eV. This record's values include no such further random structures.", "To scale any error here, 0.1 eV is 9.6% of this crystal's gap in HSE06. The tests and other runs of ours that the methods' notes cite mostly used earlier builds of the programs."], "on r²SCAN+rVV10": ["Aligned by the mean electrostatic potential, HSE06's valence-band top lies 0.17 eV below r²SCAN+rVV10's, and its conduction-band bottom 0.13 eV above r²SCAN+rVV10's, whose gap is 0.74 eV with the supercell's settings. Unless it is said below, a deep level stays put while those edges move, so its depth changes by that edge's shift.", "With r²SCAN+rVV10, VASP also relaxed the states that are stable or nearly so in a larger supercell, of 96 atoms whose images lie 14.6 Å apart, and corrected them likewise. That changed their energies by −0.04 eV at 0. In that cell they and the perfect crystal were last relaxed with four k-points in place of one, which by itself changed their energies by up to 0.04 eV. The results include those changes, while the structures are the first cell's. Any other charge takes the change of the nearest one that was repeated. Counting from the valence-band top, the first cell alone gave no level in the gap.", "The defect is neutral at every Fermi level, with no level in the gap.", "At a charge of 0, it has 4 As at 2.76 Å, where In had 4 As at 2.63 Å.", "These energies put the crystal 8 meV per atom above its competing phases of other formulas, which is within the functional's error, so it is taken as level with them, which narrows the chemical potentials' range or fixes them.", "With the Fermi level at the valence-band top, the formation energy is 3.70 eV at a charge of +2 and 5.99 eV at −2. By these runs those charges are never stable, and in a larger cell the defect may not keep them.", "The chemical potentials rest on energies at 0 K in r²SCAN+rVV10, by our DFT code, of the elements, the host and any competing phases, each relaxed within its symmetry and searched for lower magnetic states in small cells. Those phases were picked from lists of known and predicted crystals by earlier calculations and learned potentials' estimates, so one may have been missed. Unmeasured cells that seem to be only the host with a little of the guest weren't counted.", "The formation energy depends only on the difference between the two chemical potentials, and other pairs may give the same."], "on HSE06": ["Our DFT code then relaxed the perfect cell and three of the defect's structures in HSE06, on the same lattice but without dispersion forces. The perfect cell's atoms hardly moved. The valence-band top and the gap of 1.04 eV are HSE06's by our DFT code for the crystal's own cell, whose atoms were relaxed likewise, but on a k-mesh and with its symmetry kept. That hardly changed the gap.", "At each structure's end our DFT code searched for a lower electronic state, with the net spin free. The atoms were held in that search, so it can miss a state that is lower only once they have moved. For the states that count it found none more than 0.03 eV lower.", "With r²SCAN+rVV10, VASP also relaxed the states that are stable or nearly so in a larger supercell, of 96 atoms whose images lie 14.6 Å apart, and corrected them likewise. That changed their energies by −0.04 eV at 0. In that cell they and the perfect crystal were last relaxed with four k-points in place of one, which by itself changed their energies by up to 0.04 eV. HSE06 wasn't run in that cell, and its energies at those charges are given the same changes. Any other charge takes the change of the nearest one that was repeated.", "The defect is neutral at every Fermi level, with no level found in the gap. No positive state was found to be stable in the gap. No negative state was found to be stable in the gap.", "Counting from the valence-band top, the study from r²SCAN+rVV10's energies, in the same gap, has no level in the gap.", "At a charge of 0, it has 4 As at 2.74 Å, where In had 4 As at 2.63 Å.", "The defect's own relaxation in HSE06 gained 0.05 eV at +2, 0.00 eV at 0 and 0.01 eV at −2."], "on DD-RSH-CAM": ["Our DFT code then relaxed the perfect cell and three of the defect's structures in DD-RSH-CAM, on the same lattice but without dispersion forces. The perfect cell's atoms hardly moved. The valence-band top and the gap of 1.15 eV are DD-RSH-CAM's by our DFT code for the crystal's own cell, whose atoms were relaxed likewise, but on a k-mesh and with its symmetry kept. That hardly changed the gap. DD-RSH-CAM's share of exact exchange falls from 100% at short range to 9% at long range, which is the inverse of the crystal's electronic permittivity, and is half way between at 0.4 Å.", "At each structure's end our DFT code searched for a lower electronic state, with the net spin free. The atoms were held in that search, so it can miss a state that is lower only once they have moved. For the states that count it found none more than 0.03 eV lower.", "With r²SCAN+rVV10, VASP also relaxed the states that are stable or nearly so in a larger supercell, of 96 atoms whose images lie 14.6 Å apart, and corrected them likewise. That changed their energies by −0.04 eV at 0. In that cell they and the perfect crystal were last relaxed with four k-points in place of one, which by itself changed their energies by up to 0.04 eV. DD-RSH-CAM wasn't run in that cell, and its energies at those charges are given the same changes. Any other charge takes the change of the nearest one that was repeated.", "The defect is neutral at every Fermi level, with no level found in the gap. No positive state was found to be stable in the gap. No negative state was found to be stable in the gap.", "Counting from the valence-band top, the study from r²SCAN+rVV10's energies, in HSE06's gap of 1.0 eV, has no level in the gap.", "At a charge of 0, it has 4 As at 2.73 Å, where In had 4 As at 2.63 Å.", "The defect's own relaxation in DD-RSH-CAM gained 0.01 eV at +2, 0.00 eV at 0 and 0.01 eV at −2."]}, "run_times": ["HSE06 single point, with a search for lower states, in our DFT code (48 atoms): 138 s on 8 vCPUs (AMD EPYC).", "HSE06 relaxation, with a search for lower states, in our DFT code, 4 runs (48 atoms): 60 to 477 s each on 8 vCPUs (AMD EPYC, Intel Xeon).", "HSE06 band edges of the host in our DFT code (8 atoms): 7 s on 16 vCPUs (AMD EPYC).", "HSE06 relaxation of the host's own cell in our DFT code (8 atoms): 22 s on 8 vCPUs (Intel Xeon).", "HSE06 band edges of the host in our DFT code (8 atoms): 18 s on 8 vCPUs (AMD EPYC).", "DD-RSH-CAM single point, with a search for lower states, in our DFT code (48 atoms): 179 s on 8 vCPUs (AMD EPYC).", "DD-RSH-CAM relaxation, with a search for lower states, in our DFT code, 4 runs (48 atoms): 82 to 605 s each on 8 vCPUs (AMD EPYC, Intel Xeon).", "DD-RSH-CAM band edges of the host in our DFT code (8 atoms): 8 s on 16 vCPUs (AMD EPYC).", "DD-RSH-CAM relaxation of the host's own cell in our DFT code (8 atoms): 57 s on 8 vCPUs (Intel Xeon).", "DD-RSH-CAM band edges of the host in our DFT code (8 atoms): 63 s on 8 vCPUs (Intel Xeon).", "HSE06 single point of a reference in our DFT code, 2 runs (1 to 2 atoms): 15 to 20 s each on 8 vCPUs (AMD EPYC).", "r²SCAN+rVV10 single point, with a search for lower states, in our DFT code, 2 runs (48 atoms): 31 to 87 s each on 8 vCPUs (AMD EPYC, Intel Xeon).", "r²SCAN+rVV10 single point of a reference in our DFT code, 2 runs (1 to 2 atoms): 3 to 9 s each on 8 vCPUs (AMD EPYC)."]}